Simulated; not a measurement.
{"formula": "Cu2MnZrS4", "space_group": "I-42m", "property": "refractive index and optical absorption", "method": {"name": "r²SCAN by independent particles, moved to HSE06's gap, without excitons, local fields, phonons or spin–orbit coupling", "program": "dft", "known_error": "We have no test on magnets, and in our tests on 54 other crystals with direct gaps over 1.2 eV, it missed the refractive index measured below the gap by 3% on average."}, "notes": ["In a magnet one shift for all transitions is crude, and those within an ion's own shell, which colour many such crystals, are missing.", "The onsets share the error of HSE06's gap. In our tests on 44 magnetic insulators of 3d metals, HSE06 missed the measured gap, mostly an edge of absorption, by 0.7 eV on average, and was usually too wide.", "The remaining notes are on the crystal's structure and ground state.", "r²SCAN can choose the wrong magnetic order, or give one to a crystal that really has none."], "caution": "Some of these results are doubtful; see the notes after them.", "values": {"refractive_index_at_long_wavelengths": 2.73, "electronic_permittivity": 7.46, "refractive_index_at_589_nm": 3.09, "refractive_index_at_589_nm_by_polarisation": {"across c": 3.05, "along c": 3.16}, "birefringence_at_long_wavelengths": 0.075, "birefringence_at_589_nm": 0.118, "abbe_number": null, "onset_of_direct_absorption_at_1_per_μm_eV": 2.5, "onset_above_band_gap_eV": 0.15, "onset_of_direct_absorption_at_10_per_μm_eV": 2.76, "direct_absorption_at_589_nm_per_μm": 0, "efficiency_of_an_ideal_solar_cell_0.5_μm_thick_by_direct_absorption_percent": 12.3}, "structure": {"cell": {"a": 5.51, "c": 10.707}, "sites": [["Cu", "4d", 0, 0.5, 0.25], ["Mn", "2a", 0, 0, 0], ["Zr", "2b", 0, 0, 0.5], ["S", "8i", 0.2472, 0.2472, 0.1336]], "relaxed_in": "r²SCAN", "starting_structure": "a calculated one from the Alexandria database"}, "ground_state": {"method": "r²SCAN", "program": "dft", "energy_above_hull_meV_per_atom": 61, "magnetic_order": "antiferromagnetic"}, "notes_on_the_results": {"notes": ["Every transition is moved up by 0.93 eV, which makes the least direct gap 2.35 eV, as in HSE06. That is also its band gap.", "The transition across r²SCAN's least direct gap is weak: its Kane energy 2|p|²/m is 0.13 eV, as a mean over polarisations (0.20 across c and 0.00 along c). That is summed over the 2 transitions within about 0.03 eV of the lowest. The first transition at that point whose mean Kane energy is 1 eV or more lies 1.05 eV higher.", "The polarisations' onsets lie close together: their spread, from where one reaches 1 per μm to where all do, is 0.04 eV.", "Up to 9 eV, the mean ε₂, smoothed by 0.1 eV, has peaks of 12 at 3.5 eV and 6.2 at 7.3 eV.", "The mean index rises by 0.5002 from 656 to 486 nm, for an Abbe number of 4.2, which doesn't count, since the crystal absorbs at or near those wavelengths.", "Sunlight (AM1.5G) offers 8.2 mA/cm² above the band gap of 2.35 eV, of which a film 500 nm thick on a mirror, with no reflection at its front, absorbs 6.5. With only the radiative loss of a perfect absorber with that gap, a film's efficiency would be 12.3%.", "The order of its spins splits polarisations that the given structure makes alike, so the spread of the onsets is unsure, and the birefringence may owe something to that order.", "The remaining notes are on the crystal's structure and ground state.", "Without a U, the gap in r²SCAN of a compound with moments on an open d shell can be several times too narrow."]}, "run_times": {"this_property": ["HSE06 single point with band energies (16 atoms, 24 k-points, bands at 3 k-points, spin-polarised): 1.9 min on 16 vCPUs (Intel Xeon).", "r²SCAN single point with independent-particle optics (16 atoms, 128 k-points, 64-point k-mesh for the optics, 172 bands, k·p interpolation between the k-points, spin-polarised): 83 s on 16 vCPUs (Intel Xeon).", "r²SCAN single point with independent-particle optics (16 atoms, 128 k-points, 1 k-point for the optics, 43 empty bands, spin-polarised): 3.1 min on 16 vCPUs (Intel Xeon).", "Together these used 1.7 vCPU-hours."]}}